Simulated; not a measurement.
{"formula": "Al2O3", "space_group": "P2_1/c", "property": "refractive index and optical absorption", "method": {"name": "r²SCAN by independent particles, moved to HSE06's gap, without excitons, local fields, phonons or spin–orbit coupling", "program": "dft", "known_error": "In our tests on 54 crystals with direct gaps over 1.2 eV, it missed the refractive index measured below the gap by 3% on average, while Abbe numbers were about a quarter too high, and absorption near the edge was often only half the measured."}, "notes": ["The onsets share the error of HSE06's gap. In our tests on 19 crystals other than halides to which it gave over 6 eV, HSE06 missed the measured gap, mostly an edge of absorption, by 0.65 eV on average, and was usually too narrow.", "The remaining notes are on the crystal's structure and ground state.", "The gap in r²SCAN is typically 20 to 30% too narrow, by our tests."], "structure": {"cell": {"a": 3.157, "b": 12.043, "c": 5.207, "beta": 105.53}, "sites": [["Al", "4e", 0.0793, 0.166, 0.1564], ["Al", "4e", 0.3185, 0.067, 0.6767], ["O", "4e", 0.094, 0.1943, 0.5038], ["O", "4e", 0.1728, 0.0078, 0.3095], ["O", "4e", 0.4828, 0.6266, 0.4957]], "relaxed_in": "r²SCAN", "starting_structure": "a calculated one from the Alexandria database"}, "values": {"refractive_index_at_long_wavelengths": 1.68, "electronic_permittivity": 2.83, "refractive_index_at_589_nm": 1.7, "refractive_index_at_589_nm_by_polarisation": {"along b": 1.69, "at 50° from a": 1.69, "at 34° from c": 1.7}, "birefringence_at_long_wavelengths": 0.011, "birefringence_at_589_nm": 0.011, "abbe_number": 75, "onset_of_direct_absorption_at_1_per_μm_eV": 6.29, "onset_above_band_gap_eV": 0.08, "onset_of_direct_absorption_at_10_per_μm_eV": 7.7, "direct_absorption_at_589_nm_per_μm": 0, "efficiency_of_an_ideal_solar_cell_0.5_μm_thick_by_direct_absorption_percent": 0.0}, "measured": ["Measured on Al2O3 (amorphous): electronic permittivity 3.2.", "Measured on Al2O3 (phase not stated): electronic permittivity 3.13 (square of refractive index).", "Measured on Al2O3 (sapphire, R-3c): refractive index 1.76 (visible).", "Measured on Al2O3 (sapphire, R-3c): refractive index 1.76 (single crystal, at 1000 nm, in the basal plane).", "Measured on Al2O3 (phase not stated): refractive index 1.76 (at 760 nm).", "Measured on Al2O3 (R-3c): refractive index 1.7555 (at 1014 nm, in the basal plane, 293 K).", "Measured on Al2O3 (phase not stated): refractive index 1.765 (calcined alumina, at least 99.1% pure).", "Measured on Al2O3 (corundum, R-3c): refractive index 1.77 (single crystal, at 589 nm, in the basal plane, ruby).", "Measured on Al2O3 (corundum, R-3c): size of the birefringence 0.008 (ruby and sapphire varieties)."], "ground_state": {"method": "r²SCAN", "program": "dft", "energy_above_hull_meV_per_atom": 93, "magnetic_order": "none"}, "notes_on_the_results": {"notes": ["Every transition is moved up by 1.03 eV, which makes the least direct gap 6.21 eV, as in HSE06. That is also its band gap.", "The transition across r²SCAN's least direct gap, at Γ, is allowed: its Kane energy 2|p|²/m is 2.28 eV, as a mean over polarisations.", "Some polarisation reaches 1 per μm at 6.22 eV, and at 6.88 eV all of them do, a spread of 0.66 eV. The first polarisation lies along b and the last at 28° from a, 90° apart.", "The remaining notes are on the crystal's structure and ground state.", "The crystal lies 93 meV per atom above another structure of this formula, a measured one (COD 2300448) in space group R-3c."]}, "run_times": {"this_property": ["HSE06 single point with band energies (20 atoms, 24 k-points, bands at 5 k-points): 11 s on 16 vCPUs (AMD EPYC).", "r²SCAN single point with independent-particle optics (20 atoms, 96 k-points, 96 bands, k·p interpolation between the k-points): 47 s on 4 vCPUs (AMD EPYC).", "r²SCAN single point with independent-particle optics (20 atoms, 96 k-points, 1 k-point for the optics, 33 empty bands): 20 s on 4 vCPUs (AMD EPYC).", "Together these used 7.4 vCPU-minutes."]}}